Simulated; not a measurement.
{"formula": "Ca4MnN4", "space_group": "P-1", "property": "electric field gradients and quadrupole couplings", "method": {"name": "r²SCAN", "program": "dft", "known_error": "In our tests on 74 crystals, none a known magnet or with a U, 83 quadrupole couplings lay typically 10% from the measured ones, but small ones can be far off, and in four salts with nearly degenerate d orbitals Fe's Mössbauer splittings were mostly 1.6 to 3 times too large."}, "notes": ["The gradients are for atoms at rest. Vzz is the tensor's principal value of largest size. A coupling is the size of eQVzz/h, for the isotope's tabulated quadrupole moment Q (Stone, IAEA, INDC(NDS)-0833, 2021). A site's number counts its element's sites in the structure's order.", "The gradients are those of the magnetic state, whose order, uneven filling of the orbitals or slight distortion can give a site a gradient or an asymmetry that the structure's symmetry forbids. Where it makes a site's atoms differ, the largest is given. An NQR line leaves out the hyperfine field of that order, which would split it.", "The remaining notes are on the crystal's structure and ground state.", "r²SCAN can choose the wrong magnetic order, or give one to a crystal that really has none."], "caution": "Some of these results are doubtful; see the notes after them.", "values": {"sites": {"Ca1": {"Vzz_1e21_V_per_m2": 3.42, "asymmetry": 0.39, "isotope": "43Ca", "quadrupole_coupling_size_MHz": 3.38, "highest_NQR_line_MHz": 0.712}, "Ca2": {"Vzz_1e21_V_per_m2": 5.67, "asymmetry": 0.47, "isotope": "43Ca", "quadrupole_coupling_size_MHz": 5.59, "highest_NQR_line_MHz": 1.17}, "Ca3": {"Vzz_1e21_V_per_m2": 6.24, "asymmetry": 0.43, "isotope": "43Ca", "quadrupole_coupling_size_MHz": 6.15, "highest_NQR_line_MHz": 1.29}, "Ca4": {"Vzz_1e21_V_per_m2": -6.1, "asymmetry": 0.7, "isotope": "43Ca", "quadrupole_coupling_size_MHz": 6.02, "highest_NQR_line_MHz": 1.22}, "Mn": {"Vzz_1e21_V_per_m2": 3.17, "asymmetry": 0.84, "Vzz_axis": "at 29° to its shortest bond (to N)", "isotope": "55Mn", "quadrupole_coupling_size_MHz": 25.3, "highest_NQR_line_MHz": 6.87}, "N1": {"Vzz_1e21_V_per_m2": 2.48, "asymmetry": 0.98, "isotope": "14N", "quadrupole_coupling_size_MHz": 1.23, "highest_NQR_line_MHz": 1.22}, "N2": {"Vzz_1e21_V_per_m2": -1.78, "asymmetry": 0.78, "isotope": "14N", "quadrupole_coupling_size_MHz": 0.878, "highest_NQR_line_MHz": 0.83}, "N3": {"Vzz_1e21_V_per_m2": 2.7, "asymmetry": 0.53, "isotope": "14N", "quadrupole_coupling_size_MHz": 1.33, "highest_NQR_line_MHz": 1.18}, "N4": {"Vzz_1e21_V_per_m2": -1.99, "asymmetry": 0.37, "isotope": "14N", "quadrupole_coupling_size_MHz": 0.985, "highest_NQR_line_MHz": 0.83}}}, "structure": {"cell": {"a": 5.951, "b": 5.924, "c": 8.658, "alpha": 71.28, "beta": 78.81, "gamma": 68.78}, "sites": [["Ca", "2i", 0.2118, 0.434, 0.3351], ["Ca", "2i", 0.2311, 0.9564, 0.118], ["Ca", "2i", 0.2716, 0.5142, 0.9299], ["Ca", "2i", 0.2739, 0.7845, 0.5233], ["Mn", "2i", 0.2769, 0.1519, 0.7471], ["N", "2i", 0.0261, 0.2943, 0.8886], ["N", "2i", 0.0795, 0.1738, 0.5931], ["N", "2i", 0.4728, 0.3612, 0.6968], ["N", "2i", 0.4937, 0.8361, 0.8472]], "relaxed_in": "r²SCAN", "starting_structure": "a calculated one from the Materials Project"}, "ground_state": {"method": "r²SCAN", "program": "dft", "energy_above_hull_meV_per_atom": 73, "magnetic_order": "antiferromagnetic"}, "notes_on_the_results": {"notes": ["By Löwdin's projections, Mn's d orbitals hold 5.34 electrons, and dxy + dx²−y² − (dxz + dyz)/2 − dz² is −0.03, with z along the axis of Vzz. These counts move charge from anions to cations, so they compare only between sites with like neighbours, and to about 0.03 electron. A positive imbalance makes Vzz more positive, but uneven p orbitals, which aren't counted, often outweigh it.", "Where the asymmetry is near 1, Vzz's sign and axis say little.", "The remaining notes are on the crystal's structure and ground state.", "Another structure of this formula, one from the Materials Project in space group Pnma, lies 7 meV per atom below the crystal.", "Without a U, the gap in r²SCAN of a compound with moments on an open d shell can be several times too narrow."]}, "run_times": {"this_property": ["r²SCAN single point with electric field gradients (36 atoms, 200 k-points, spin-polarised): 5.2 min on 16 vCPUs (Intel Xeon).", "r²SCAN single point (36 atoms, 200 k-points, spin-polarised): 8.0 min on 16 vCPUs (Intel Xeon).", "Together these used 3.5 vCPU-hours."]}}